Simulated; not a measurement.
{"formula": "NiFeSnO4", "space_group": "Imma", "property": "band gap", "method": {"name": "HSE06, without phonons or spin–orbit coupling, but for the values that name the coupling", "program": "dft", "known_error": "In our tests on 44 magnetic insulators of 3d metals, HSE06 missed the measured gap, mostly an edge of absorption, by 0.7 eV on average, and was usually too wide."}, "notes": ["Whether the gap is direct is judged in the zone of the magnetic cell, which is twice as large as the crystal's primitive cell and folds its bands.", "That is with the moments along c, and is only an estimate, since a magnet's band edges may be other states in the two methods.", "The remaining notes are on the crystal's structure and ground state.", "r²SCAN+U can choose the wrong magnetic order, or give one to a crystal that really has none."], "caution": "The crystal's structure or ground state is in some doubt; see the notes after the results.", "values": {"band_gap_eV": 1.63, "gap_type": "indirect", "least_direct_gap_eV": 1.75, "band_gap_with_spin_orbit_eV": 1.63, "sizes_of_the_largest_moments_within_atomic_spheres_μB": {"Fe": 3.33, "Ni": 1.7}}, "structure": {"cell": {"a": 6.05, "b": 6.284, "c": 8.577}, "sites": [["Ni", "4c", 0.25, 0.25, 0.25], ["Fe", "4e", 0, 0.25, 0.6476], ["Sn", "4a", 0, 0, 0], ["O", "8h", 0, 0.0232, 0.2378], ["O", "8i", 0.229, 0.25, 0.0049]], "relaxed_in": "r²SCAN+U (U = 2.4 eV on Ni and 2.5 eV on Fe)", "starting_structure": "a calculated one from the Alexandria database"}, "ground_state": {"method": "r²SCAN+U", "program": "dft", "energy_above_hull_meV_per_atom": 34, "band_gap_eV": 1.07, "band_gap_with_spin_orbit_eV": 1.07, "magnetic_order": "antiferromagnetic"}, "notes_on_the_results": {"notes": ["Spin–orbit coupling doesn't change the gap in r²SCAN+U on this structure, and so is taken not to change HSE06's.", "The remaining notes are on the crystal's structure and ground state.", "The lowest calculated mixture of competing phases rests on the fitted energy of Ni, with which that metal's compounds are usually off by 0.1 eV for each of its atoms, and seldom by over 0.3. Alloys and other metal-rich compounds of Ni are left out in r²SCAN+U, and one of them might lower the mixture."]}, "run_times": {"this_property": ["HSE06 single point with band energies (28 atoms, 24 k-points, bands at 5 k-points, spin-polarised): 63 s on 16 vCPUs (AMD EPYC)."]}}